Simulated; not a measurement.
{"formula": "EuSi6", "space_group": "Cmcm", "property": "Mössbauer parameters", "of": {"nucleus": "151Eu"}, "method": {"name": "r²SCAN", "program": "dft", "known_error": "In our tests its isomer shifts missed 26 measured ones by 1.3 mm/s on average, of a range of 14."}, "notes": ["The parameters are for atoms at rest. Velocities are for the γ ray of 21.54 keV. The coupling is eQVzz, for the ground level's tabulated quadrupole moment Q of +903 mb (Stone, IAEA, INDC(NDS)-0833, 2021).", "The isomer shift is against EuF₃, from the density at the nucleus by a straight line that is fitted to the measured shifts of 26 sites. It spreads the shifts of Eu(II) about half as widely again as they are measured. For Eu(III) it has held only in oxides and a fluoride. Beside Cl and Br, r²SCAN left that ion partly divalent, and its shift 4 mm/s too low. We haven't compared this nucleus's calculated couplings with measured ones.", "Spin–orbit coupling is left out, which can move the gradients at and beside Eu. In our tests it moved some heavy elements' by next to nothing, and Bi's in Bi₂Se₃ by over half.", "The gradients are those of the magnetic state, whose order, uneven filling of the orbitals or slight distortion can give a site a gradient or an asymmetry that the structure's symmetry forbids.", "In a metal, Eu that is really trivalent or of intermediate valence can come out too nearly divalent, with a shift that is several mm/s too low.", "The remaining notes are on the crystal's structure and ground state.", "r²SCAN puts Eu's filled 4f levels too high, which narrows the gap of a compound of divalent Eu or closes it, and its volume can be 5% too small.", "r²SCAN can choose the wrong magnetic order in a metal."], "caution": "The crystal's structure or ground state is in some doubt; see the notes after the results.", "values": {"sites": {"Eu": {"isomer_shift_mm_per_s": -11.0, "quadrupole_coupling_mm_per_s": 6.66, "Vzz_1e21_V_per_m2": 5.3, "asymmetry": 0.27, "Vzz_axis": "along a"}}}, "structure": {"cell": {"a": 4.424, "b": 10.255, "c": 11.62}, "sites": [["Eu", "4c", 0, 0.2225, 0.25], ["Si", "8f", 0, 0.0593, 0.6485], ["Si", "8f", 0, 0.2536, 0.5389], ["Si", "8f", 0, 0.4772, 0.6016]], "relaxed_in": "r²SCAN", "starting_structure": "a calculated one from the Materials Project"}, "ground_state": {"method": "r²SCAN", "program": "dft", "energy_above_hull_meV_per_atom": 146, "magnetic_order": "ferromagnetic", "kind_of_order_is_decided_in_this_method": false}, "notes_on_the_results": {"notes": ["No hyperfine field is given, since in our tests at Eu and Gd its contact part was 3 to 8 times the whole measured field.", "The remaining notes are on the crystal's structure and ground state.", "The magnetic order is undecided, since the lowest states are too close to rank with confidence."]}, "run_times": {"this_property": ["r²SCAN single point with electric field gradients, 2 runs (14 atoms, spin-polarised): 35 s (384 k-points) and 67 s (810 k-points) on 16 vCPUs (AMD EPYC)."]}}